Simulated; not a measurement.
{"formula": "Tl2CrS3", "space_group": "C2/c", "property": "relaxed structure and formation energy", "method": {"name": "r²SCAN+rVV10", "program": "our DFT code"}, "notes": ["A learned potential took the relaxation's first steps, and DFT finished it. No distortion of lower symmetry was looked for, except any that an order of spins or orbitals brings, so the crystal may be unstable against one.", "The values with spin–orbit coupling rest on a further run, with no atom moved and the spins started along c. All the others leave it out. In our tests on six compounds, our DFT code and VASP differed by 0.01 eV per atom on average in the coupling's effect on the formation energy.", "The hull is built from a list of measured and predicted phases of these elements, in the same method. Most of those were relaxed by a learned potential and then loosely by DFT, which in a few left the potential's cell as it was.", "In our tests the cohesive energies of 22 transition metals missed by 0.4 eV per atom on average, and a compound carries its elements' errors in proportion.", "Without spin–orbit coupling, which lowers free atoms of Tl, Pb, Bi and Po, the cohesive energy is too high.", "A label such as S1 counts that element's sites, in the structure's order.", "The formation energy is relative to hcp Tl, antiferromagnetic bcc Cr and orthorhombic S₈.", "Our list of phases has no other structure of this formula, so none was compared.", "Its gap is called direct or indirect in the zone of the magnetic cell, which is twice as large as the crystal's primitive cell and folds its bands.", "Without a U, the gap in r²SCAN+rVV10 of a compound with moments on an open d shell can be several times too narrow.", "r²SCAN+rVV10 can choose the wrong magnetic order, or give one to a crystal that really has none."], "values": {"formation_energy_eV_per_atom": -0.569, "energy_above_hull_meV_per_atom": 111, "cohesive_energy_eV_per_atom": 3.52, "band_gap_eV": 0.32, "gap_is_direct": false, "least_direct_gap_eV": 0.38, "density_g_per_cm3": 6.26, "volume_Å3_per_atom": 24.61, "magnetic_order": "antiferromagnetic", "kind_of_order_is_decided_in_this_method": true, "net_moment_μB_per_formula_unit": 0.0, "formation_energy_with_spin_orbit_eV_per_atom": -0.52, "band_gap_with_spin_orbit_eV": 0.31, "dimensions_of_bonding": 3, "is_polar": false, "nearest_neighbours_Å": {"Cr–S": 2.19, "Tl–S": 3.04}, "neighbours": {"Tl": "6 S at 3.04 to 3.35 Å and 1 Tl at 3.59 Å", "Cr": "5 S (1 at 2.19, 2 at 2.23 and 2 at 2.40 Å) [CrS₅ trigonal bipyramid]", "S1": "1 Cr at 2.19 Å and 4 Tl (2 at 3.04 and 2 at 3.07 Å)", "S2": "2 Cr at 2.23 and 2.40 Å (95° apart) and 4 Tl at 3.19 to 3.35 Å"}, "shortest_distances_of_other_pairs_Å": {"Cr–Cr": 3.42, "Tl–Cr": 3.75}, "lowest_mixture_of_other_formulas": [{"formula": "TlCr3S5", "space_group": "C2/m", "share_of_atoms": 0.5, "formation_energy_eV_per_atom": -0.998, "structure_is_from": "the Materials Project"}, {"formula": "Tl4S3", "space_group": "P2_1/c", "share_of_atoms": 0.389, "formation_energy_eV_per_atom": -0.371, "structure_is_from": "the Materials Project"}, {"formula": "TlS", "space_group": "I4/mcm", "share_of_atoms": 0.111, "formation_energy_eV_per_atom": -0.329, "structure_is_from": "the Materials Project"}], "energy_above_that_mixture_meV_per_atom": 111}, "structure": {"cell": {"a": 12.104, "b": 7.649, "c": 6.45, "beta": 98.53}, "sites": [["Tl", "8f", 0.1622, 0.1453, 0.1637], ["Cr", "4e", 0, 0.574, 0.25], ["S", "4e", 0, 0.8609, 0.25], ["S", "8f", 0.1231, 0.4434, 0.4917]], "relaxed_in": "r²SCAN+rVV10", "before_relaxation": {"source": "a calculated one from the Alexandria database", "space_group": "C2/c", "cell": {"a": 12.488, "b": 7.766, "c": 6.457, "beta": 98.75}, "sites": [["Tl", "8f", 0.1597, 0.1495, 0.1668], ["Cr", "4e", 0, 0.5753, 0.25], ["S", "4e", 0, 0.8581, 0.25], ["S", "8f", 0.1201, 0.4482, 0.495]]}}, "notes_on_the_results": {"notes": ["Through its 6 S, Tl shares edges with 7 Tl and 3 Cr, and corners with 4 Tl (Tl–S–Tl 88 to 178°) and 4 Cr. Through its 5 S, Cr shares edges with 6 Tl and 2 Cr, and corners with 8 Tl.", "Spin–orbit coupling changes the gap by at most a third, and on average narrows the direct gaps by under a third of the least one, so the bands are taken not to be inverted by it."], "on_the_method": {"known_error": "On compounds with a large volume per atom in our tests, it missed measured formation enthalpies by 0.06 eV per atom and volumes by 1.7% on average. Its competing phases and elements may have used any of our builds. Put on one zero, their energies agreed within 0.13 meV per atom in nine of ten, but about one magnetic run in fifty ended in another state."}}, "run_times": {"relaxation_and_ground_state": ["The learned potential PET-OMat, first guess at the structure, which DFT may not use (12 atoms): 15 s on 4 vCPUs (AMD EPYC).", "Our DFT code, r²SCAN+rVV10 single point (12 atoms, 30 k-points, spin-polarised): 23 s on 4 vCPUs (Intel Xeon).", "Our DFT code, r²SCAN+rVV10 single point, 23 runs (light settings): from 9 s (12 atoms, 180 k-points) to 69 s (48 atoms, 48 k-points, spin-polarised) on 16 vCPUs (Intel Xeon), summing to 10 min.", "Our DFT code, r²SCAN+rVV10 relaxation, 4 runs (spin-polarised): from 23 s (12 atoms, 336 k-points, 2 steps) to 4.0 min (24 atoms, 192 k-points, 7 steps) on 16 vCPUs (Intel Xeon), summing to 5.6 min.", "Our DFT code, r²SCAN+rVV10 single point with band energies, 5 runs (24 atoms, spin-polarised): from 27 s (24 k-points, bands at 12 k-points) to 3.5 min (192 k-points, bands at 158 k-points) on 16 vCPUs (Intel Xeon), summing to 9.9 min.", "Our DFT code, r²SCAN+rVV10+SOC single point with band energies, 2 runs (24 atoms, 24 k-points): 63 s (bands at 12 k-points) and 2.2 min (with a search for the band edges over many further k-points) on 16 vCPUs (Intel Xeon).", "Together these used 7.7 vCPU-hours."]}}